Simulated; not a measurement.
{"step": "SiBrCl* → SiCl* + Br*", "face": "C54-TiSi₂(131)", "about": "Part of a network of reactions for the thermal atomic layer deposition of TiSi2 on itself. The slab was cut from the crystal at rev-vdW-DF2's lattice (a = 4.805, b = 8.267, c = 8.541 Å), and is 7.5 Å thick, with its lowest 50% of atoms held and Si and Ti outermost. In rev-vdW-DF2 its surface energy is 10% above that of the lowest face that was tried, (111), at chemical potentials midway between those of the film's equilibria with its two neighbouring solids. In rev-vdW-DF2's tests of this slab with Cl, CO and an adatom, a finer k-mesh than the energies' moved an energy of adsorption by up to 0.01 eV (0.8%), a wider cell (where the site was the same) by 0.008 eV (0.5%), and more held layers by 0.01 eV (0.7%), where the percentages are of those energies' mean size. By rev-vdW-DF2's static energies this ending would take up more Si even at the film's Si-poor limit, so a lone fragment here binds to a face that would probably be partly covered. The film is taken to be this form of the crystal, though it may grow in another, or be amorphous.", "method": "Plane-wave PAW DFT in our DFT code. rev-vdW-DF2 made the structures and vibrations, from starts that learned potentials proposed, and r²SCAN+rVV10, optB88-vdW and RPBE are single points on those structures. optB88-vdW is close kin to rev-vdW-DF2, so their agreement shows little, and RPBE has no dispersion, so it binds large fragments too weakly. A star marks what is adsorbed. Each fragment is alone in its cell on a clean face, where a film that grows is crowded and rough. Energies are electronic, with no zero-point energy unless they say so. The slab is Ti24Si48, with its lowest 36 atoms held, in a cell of 1.11 nm² by 22.5 Å, with a dipole correction. Its k-mesh is 2×2 shifted for structures and 3×3 shifted for energies, which are extrapolated from a Gaussian smearing of 0.2 eV. Each energy had a search for lower electronic states. rev-vdW-DF2's also tested for a magnet, and the other methods have spin only where it found one. Wavenumbers are with the slab held still, so by the reduced mass the stretch of a bond to one of its atoms is too low, by up to about half where that atom is much the lighter. Reactants and products are each at their lowest found, and apart, from runs that aren't among those timed here. Atoms count as bonded within 1.22 times the sum of their covalent radii plus 0.1 Å, and hollows of different stacking aren't told apart.", "search": "The learned potential PET-MAD began 18 scans and 40 guesses with the bonds half made, and refined the lowest, which it also tried at 24 other places. Another learned potential climbed from 32 copies of the lowest tops. DFT tried 3 of the lowest paths, and a lower one may exist. Moves between sites and conformers are taken to be faster than the step. One calculator jumped between all these structures, which is the likely cause of any warning on its trajectory's energy.", "known_errors": ["Against 15 barriers of small molecules on Ru, Rh, Ir and NiAl, derived from measurements (three are those of functionals that match molecular beams, one of them RPBE), the mean absolute error was 0.41 eV (46% of the mean size) in rev-vdW-DF2, 0.50 (55%) in r²SCAN+rVV10, 0.35 (39%) in optB88-vdW and 0.16 (18%) in RPBE. On average rev-vdW-DF2 put the 7 from the gas 0.56 eV (77%) too low, the 5 splittings on the surface 0.29 eV (31%) too low and the 3 recombinations 0.28 eV (22%) too high. In rev-vdW-DF2, 29 differences between them of over 0.2 eV (0.87 on average) were 58% off, and 86% had the right sign. So rev-vdW-DF2 missed our pass mark (0.2 eV and 25%, with differences under 50% off and 85% right in sign). RPBE met it. Trends between faces are barely tested. No measured case had a halogen, a precursor or a large ligand, or was on Mo or a silicide.", "A random 162 steps were searched again on PET-MAD alone, about three times as hard and from another seed. In rev-vdW-DF2 its top was over 0.1 eV lower (about 14% of a typical barrier) in 24, and that much higher in 11. Only 10 of the lower ones were converged saddles that lead to the products, and those were at most 0.5 eV lower.", "As a test of the program alone, VASP made r²SCAN+rVV10 single points on the same structures for 1099 steps of smaller fragments without spin. Its barriers differed from our DFT code's by a mean 0.004 eV (0.6% of their mean size), and by at most 0.03."], "outcome": "The top is a saddle that was converged on DFT's forces, with a negative curvature along its mode. DFT relaxations from its two sides gave the structures before and after it. Those could stop at 0.05 eV/Å, so either may be a shelf and no true minimum.", "top_above_the_reactants_eV": {"rev-vdW-DF2": 0.0, "r²SCAN+rVV10": 0.01, "optB88-vdW": -0.01, "RPBE": 0.0, "range": "0.02 eV, of values near zero (0.02 eV without RPBE)"}, "reaction_energy_eV": {"rev-vdW-DF2": -0.15, "r²SCAN+rVV10": -0.16, "optB88-vdW": -0.2, "RPBE": -0.35, "range": "0.20 eV, 93% of their mean size (0.05 eV without RPBE)", "signs": "agree"}, "rates": {"about": "By transition-state theory, at kT/h over the highest in free energy of the top and the two sides, with no tunnelling, diffusion or count of equivalent paths. Where two fragments meet, a constant is per site, and is to be multiplied by both coverages. The adsorbate's atoms vibrate harmonically on a rigid slab, with imaginary modes and those under 50 cm⁻¹ raised to that, which understates the entropy of what is loosely bound.", "°C": [200, 300, 400], "forward": {"rev-vdW-DF2_zero_point_change_to_the_top_eV": 0.0, "rev-vdW-DF2_prefactor_over_the_top_at_300_°C_per_s": "1.4e+12", "log10_rate_constant_per_s": {"rev-vdW-DF2": [12.2, 12.2, 12.2], "r²SCAN+rVV10": [12.1, 12.1, 12.1], "optB88-vdW": [12.3, 12.3, 12.3], "RPBE": [12.2, 12.2, 12.2], "range": [0.2, 0.2, 0.2], "range_without_RPBE": [0.2, 0.2, 0.2]}}, "backward": {"rev-vdW-DF2_zero_point_change_to_the_top_eV": -0.01, "rev-vdW-DF2_prefactor_over_the_top_at_300_°C_per_s": "5.0e+11", "log10_rate_constant_per_s": {"rev-vdW-DF2": [10.2, 10.4, 10.6], "r²SCAN+rVV10": [9.9, 10.3, 10.5], "optB88-vdW": [9.7, 10.1, 10.3], "RPBE": [8.1, 8.7, 9.1], "range": [2.1, 1.7, 1.5], "range_without_RPBE": [0.5, 0.3, 0.3]}}}, "in_rev-vdW-DF2": {"apart": {"SiBrCl*": "Cl to 1 Ti; Si to 3 Si and 2 Ti; Br to 1 Ti", "Br*": "Br to 1 Ti", "SiCl*": "Si to 3 Si and 2 Ti"}, "along_the_path": {"before": {"eV_against_the_top_on_the_structures_mesh": 0.0, "parting_Si2–Br3_Å": 2.51, "bonded": "Cl to 1 Ti; Si to 3 Si and 2 Ti; Br to 1 Ti"}, "top": {"eV_against_the_top_on_the_structures_mesh": 0.0, "parting_Si2–Br3_Å": 2.66, "bonded": "Cl to 1 Ti; Si to 3 Si and 2 Ti; Br to 1 Ti"}, "after": {"eV_against_the_top_on_the_structures_mesh": -0.53, "parting_Si2–Br3_Å": 4.14, "bonded": "Cl to 1 Ti; Si to 3 Si and 2 Ti; Br to 2 Ti"}}, "at_the_top": {"bonds_to_the_slab_Å": {"Cl1–Ti(s)": [2.51], "Si2–Si(s)": [2.33, 2.38, 2.53], "Si2–Ti(s)": [2.73, 2.8], "Br3–Ti(s)": [2.58]}, "own_bonds_Å": {"Cl1–Si2": 2.27, "Si2–Br3": 2.66}, "bader_charge_e": -0.81, "bader_charges_e": {"Cl1": -0.68, "Si2": 0.4, "Br3": -0.53}, "work_function_eV": {"clean": 4.38, "with_it": 4.76}, "d_band_centre_of_the_bonded_atoms_when_clean_eV": 0.95, "largest_move_of_a_slab_atom_Å": 0.22, "wavenumbers_cm-1": "17i 46 90 129 144 192 255 302 342", "structure_Å": "Cl1 0.00 0.00 2.40; Si2 -1.76 -0.37 1.01; Br3 -2.74 -2.26 2.60; Ti(s) 0.73 0.44 0.04; Si(s) -0.68 -1.59 -0.72; Si(s) -3.70 -0.34 -0.62; Si(s) -1.88 1.71 -0.05; Ti(s) -2.88 -2.67 0.05"}}, "notes": ["Past the top further bonds part, to give Br* + Cl* + Si*, so the path doesn't end at the equation's products, and any backward rate follows only from detailed balance."], "run_times": ["a search for a fragment's poses with the learned potential PET-MAD (75 atoms): 494 s on 16 vCPUs (Intel Xeon).", "a search for a step's saddles with the learned potential PET-MAD (75 atoms): 435 s on 16 vCPUs (AMD EPYC).", "rev-vdW-DF2 search for a saddle and its ends in our DFT code, with the learned potential PET-MAD choosing the steps, 2 runs (75 atoms): 653 to 779 s each on 16 vCPUs (AMD EPYC).", "rev-vdW-DF2 relaxation of a slab in our DFT code (72 atoms): 31 s on 16 vCPUs (AMD EPYC).", "rev-vdW-DF2 single point on a slab in our DFT code, with a search for lower electronic states, 3 runs (72 to 75 atoms): 17 to 291 s each on 16 vCPUs (AMD EPYC, Intel Xeon).", "r²SCAN+rVV10 single point on a slab in our DFT code, with a search for lower electronic states, 2 runs (72 to 75 atoms): 97 to 129 s each on 16 vCPUs (AMD EPYC, Intel Xeon).", "optB88-vdW single point on a slab in our DFT code, with a search for lower electronic states, 2 runs (72 to 75 atoms): 41 to 56 s each on 16 vCPUs (AMD EPYC, Intel Xeon).", "RPBE single point on a slab in our DFT code, with a search for lower electronic states, 2 runs (72 to 75 atoms): 31 to 38 s each on 16 vCPUs (Intel Xeon).", "searches for saddles and their ends with a learned potential, and not DFT (75 atoms): 13 s on one shared H100.", "rev-vdW-DF2 force constants of an adsorbate by finite differences in our DFT code (75 atoms): 175 s on 16 vCPUs (AMD EPYC)."]}